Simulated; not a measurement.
{"series": "Loss of NHtBu from M(NHtBu)(NMe2)3 as a radical, in the gas", "what_changes": "the central atom, M", "about": "These values are gathered from the members' own records, and the series may have further members that aren't given here. A pair of members is compared in the methods that have both. The methods disagree on it if two put it in opposite orders, each by more than any stated margin, and it's otherwise too close to tell if one is within that margin. Signs are counted likewise. A percentage is null where the mean size is within the margin. Agreement between methods doesn't show that they're right.", "quantities": [{"quantity": "the reaction's enthalpy at 298 K, in kJ/mol", "methods_and_checks": [{"for": ["Ti(NHtBu)(NMe2)3", "Zr(NHtBu)(NMe2)3", "Hf(NHtBu)(NMe2)3"], "about": "Single points, in Gaussian bases, on PBE0-D3(BJ) structures, with shared vibrational and spin–orbit terms. CCSD(T) is in a triple-zeta basis, with MP2's correction to quadruple zeta. A member may never have been made. The check that follows covers only the members that are marked as within it. On 30 measured transition metals' bond enthalpies (nearly all to F, Cl or methyl, and none of them to Zr or Hf), ωB97M-V is off by a mean of 18 kJ/mol (4.8%), and passes the marks that were set beforehand."}, {"for": ["Si(NHtBu)(NMe2)3"], "about": "Single points, in Gaussian bases, on PBE0-D3(BJ) structures, with shared vibrational and spin–orbit terms. CCSD(T) is in a triple-zeta basis, with MP2's correction to quadruple zeta. A member may never have been made. The check that follows covers only the members that are marked as within it. On 36 measured main-group bond enthalpies (nearly all to H, halogens or alkyls, and none of them to Ga or In), ωB97M-V is off by a mean of 10 kJ/mol (3.1%), and passes the marks that were set beforehand."}], "members": [{"member": "Ti(NHtBu)(NMe2)3", "note": "ωB97M-V's reaction energy is 31 kJ/mol below CCSD(T)'s 387 (both electronic), so the main value is unsure.", "ωB97M-V": 346.2, "PBE0-D3(BJ)": 343.8, "r²SCAN-D4": 352.3, "ωB97M(2)": 369.8, "CCSD(T)": 377.0}, {"member": "Zr(NHtBu)(NMe2)3", "ωB97M-V": 402.8, "PBE0-D3(BJ)": 383.1, "r²SCAN-D4": 372.7, "ωB97M(2)": 402.9, "CCSD(T)": 401.1}, {"member": "Hf(NHtBu)(NMe2)3", "ωB97M-V": 430.2, "PBE0-D3(BJ)": 407.7, "r²SCAN-D4": 397.8, "ωB97M(2)": 431.3, "CCSD(T)": 427.9}, {"member": "Si(NHtBu)(NMe2)3", "ωB97M-V": 448.7, "PBE0-D3(BJ)": 416.0, "r²SCAN-D4": 399.6, "ωB97M(2)": 443.9, "CCSD(T)": 439.3}], "agreement": {"margin": 4.0, "all methods": {"on_each_member's_sign": {"agree": 4, "disagree": 0}, "on_each_pair's_order": {"agree": 5, "disagree": 0, "too_close_to_tell": 1}}, "PBE0-D3(BJ) against ωB97M-V": {"on_each_member's_sign": {"agree": 4, "disagree": 0}, "on_each_pair's_order": {"agree": 6, "disagree": 0}, "mean_difference": -19.3, "mean_absolute_difference_as_percent_of_the_mean_size": 4.7, "mean_absolute_difference_in_changes_between_members_as_percent_of_their_mean_size": 28.0}, "r²SCAN-D4 against ωB97M-V": {"on_each_member's_sign": {"agree": 4, "disagree": 0}, "on_each_pair's_order": {"agree": 5, "disagree": 0, "too_close_to_tell": 1}, "mean_difference": -26.4, "mean_absolute_difference_as_percent_of_the_mean_size": 7.2, "mean_absolute_difference_in_changes_between_members_as_percent_of_their_mean_size": 50.1}, "ωB97M(2) against ωB97M-V": {"on_each_member's_sign": {"agree": 4, "disagree": 0}, "on_each_pair's_order": {"agree": 6, "disagree": 0}, "mean_difference": 5.0, "mean_absolute_difference_as_percent_of_the_mean_size": 1.8, "mean_absolute_difference_in_changes_between_members_as_percent_of_their_mean_size": 25.7}, "CCSD(T) against ωB97M-V": {"on_each_member's_sign": {"agree": 4, "disagree": 0}, "on_each_pair's_order": {"agree": 6, "disagree": 0}, "mean_difference": 4.35, "mean_absolute_difference_as_percent_of_the_mean_size": 2.7, "mean_absolute_difference_in_changes_between_members_as_percent_of_their_mean_size": 36.2}}}, {"quantity": "the length of the bond that breaks, in Å", "methods_and_checks": ["Relaxed in PBE0-D3(BJ), in the DFT code. On 33 measured gas-phase bond lengths, PBE0-D3(BJ) is off by a mean of 0.009 Å (0.5%), and passes the marks that were set beforehand."], "members": [{"member": "Ti(NHtBu)(NMe2)3", "PBE0-D3(BJ)": 1.903}, {"member": "Zr(NHtBu)(NMe2)3", "PBE0-D3(BJ)": 2.055}, {"member": "Hf(NHtBu)(NMe2)3", "PBE0-D3(BJ)": 2.039}, {"member": "Si(NHtBu)(NMe2)3", "PBE0-D3(BJ)": 1.716}]}]}